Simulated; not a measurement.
{"formula": "Sr5CaSe6", "space_group": "C2/m", "property": "surface energy and band edges", "of": {"face": "(1 3 1)", "termination": "Sr5CaSe6, with Sr5CaSe6 at 3.09 Å beneath it as cut"}, "method": {"name": "r²SCAN+rVV10 on a slab, with HSE06 for the band edges that are marked so", "program": "dft", "known_error": "In our tests on ten faces, ionisation energies were on average 0.4 eV off in HSE06 and 0.8 in r²SCAN, and up to 1.1 and 1.7 too low (MgO), and seven faces' affinities 0.3 and 0.4 eV off on average, and up to 0.9 and 1.2; the surface energy is untested."}, "notes": ["The cut breaks 8.7 Sr–Se (3.09 to 3.15 Å) and 1.7 Ca–Se (3.03 Å) bonds per nm², for the two new faces together.", "The slab is bare and stoichiometric. A learned potential (PET-OMat) chose its cut and starting positions, from which r²SCAN+rVV10 relaxed it, with its middle held. A reconstruction may have been missed.", "The remaining notes are on the crystal's structure and ground state.", "The gap in r²SCAN+rVV10 is typically 20 to 30% too narrow, by our tests."], "structure": {"cell": {"a": 7.581, "b": 13.13, "c": 7.579, "beta": 109.49}, "sites": [["Sr", "2a", 0, 0, 0], ["Sr", "4g", 0, 0.3324, 0], ["Sr", "4h", 0, 0.1665, 0.5], ["Ca", "2d", 0, 0.5, 0.5], ["Se", "4i", 0.256, 0, 0.7455], ["Se", "8j", 0.2449, 0.3369, 0.7457]], "relaxed_in": "r²SCAN+rVV10", "starting_structure": "a calculated one from the Alexandria database", "slab": {"atoms": 72, "thickness_A": 18.6, "surface_cell": {"a": 9.78, "b": 12.38, "gamma": 108.4}}}, "values": {"surface_energy_J_per_m2": 0.52, "ionisation_energy_eV": 4.8, "electron_affinity_eV": 2.24, "ionisation_energy_hse06_eV": 5.06, "electron_affinity_hse06_eV": 2.02, "gap_at_face_eV": 2.56, "tensile_surface_stress_averaged_over_directions_N_per_m": 0.8, "outer_atoms_move_out_from_slab_middle_A": {"Se": 0.02, "Sr": -0.05, "Ca": -0.17}}, "ground_state": {"method": "r²SCAN+rVV10", "program": "dft", "energy_above_hull_meV_per_atom": 8, "magnetic_order": "none"}, "run_times": {"this_property": ["The learned potential PET-OMat, first guess at the structure, which DFT may not use (12 atoms): 9 s on 4 vCPUs (AMD EPYC).", "The learned potential PET-OMat, screening and relaxations of candidate slabs, 3 runs (at most 128 atoms): from 31 s (1 face) to 3.9 min (17 faces) on 16 vCPUs (AMD EPYC), summing to 4.9 min.", "r²SCAN+rVV10 relaxation in a fixed cell, 6 runs (cell with vacuum, 4 steps): from 19 s (24 atoms, 9 k-points) to 60 s (72 atoms, 4 k-points) on 16 vCPUs (AMD EPYC), summing to 3.6 min.", "r²SCAN+rVV10 single point, 8 runs (cell with vacuum): from 12 s (24 atoms, 9 k-points) to 54 s (72 atoms, 6 k-points) on 16 vCPUs (AMD EPYC), summing to 4.0 min.", "r²SCAN+rVV10 single point, 4 runs: from 10 s (12 atoms, 36 k-points) to 18 s (24 atoms, 4 k-points, cell with vacuum) on 4 vCPUs (AMD EPYC), summing to 52 s.", "r²SCAN+rVV10 single point with band energies, 3 runs (cell with vacuum): from 39 s (36 atoms, 9 k-points, bands at 20 k-points) to 3.4 min (72 atoms, 6 k-points, bands at 14 k-points) on 16 vCPUs (AMD EPYC), summing to 6.2 min.", "r²SCAN+rVV10 single point with band energies (12 atoms, 3×3×3 k-mesh, bands at 1 k-point): 8 s on 4 vCPUs (AMD EPYC).", "HSE06 single point with band energies, 2 runs (12 atoms, 3×3×3 k-mesh): 25 s (bands at 1 k-point) and 30 s (bands at 3 k-points) on 16 vCPUs (AMD EPYC).", "HSE06 single point, 3 runs (cell with vacuum): from 32 s (24 atoms, 4 k-points) to 77 s (48 atoms, 2 k-points) on 16 vCPUs (AMD EPYC), summing to 2.9 min.", "Together these used 6.1 vCPU-hours.", "These runs were for 3 cuts of its faces together."]}}